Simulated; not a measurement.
{"formula": "PbCu2O2", "space_group": "C2/c", "property": "relaxed structure and ground state", "method": {"name": "r²SCAN0", "program": "dft", "in_general": "The crystal is relaxed with density functional theory in a plane-wave PAW code, using r²SCAN0, a hybrid of r²SCAN with a quarter of exact exchange, with spin. DFT starts from a learned potential's guess (PET-MAD or PET-OMat) where that lies near the starting structure, and from the starting structure too where the guess goes far. A few collinear magnetic orders are tried wherever a moment survives, and the relaxation keeps the starting symmetry unless such an order lowers it. All this is at 0 K, for perfectly ordered crystals, without zero-point energy, spin–orbit coupling, a Hubbard U or long-range dispersion forces. Here r²SCAN relaxes each crystal first and searches its magnetic orders. r²SCAN0 then relaxes it again on a coarser k-mesh, and its energy is corrected to the usual mesh by the change that r²SCAN shows between the two. In HSE06, where we tested it, that leaves an error of about 2 meV per atom in an insulator, and up to 20 in a metal. Where both functionals give a crystal no moments and a gap of over 0.15 eV, and r²SCAN shows that the coarser mesh displaces its structure, that is corrected in the same way.", "caveats": ["Here k is in the reciprocal axes of the conventional cell. r²SCAN0 is meant for wide gaps. In our tests, those that it put under 5 eV were 0.8 eV too wide on average.", "Spin–orbit coupling, which is left out, may narrow this gap. In our tests on 186 insulators with lead, pooled over methods from PBE and r²SCAN to hybrids and G₀W₀, it took 0.3 eV off the gap in the median, and up to 1.4."]}, "values": {"volume_Å3_per_atom": 15.09, "density_g_per_cm3": 8.06, "formation_energy_eV_per_atom": -0.832, "band_gap_eV": 2.69, "least_direct_gap_eV": 2.8, "magnetic_order": "none"}, "structure": {"cell": {"a": 8.193, "b": 8.399, "c": 5.943, "beta": 132.42}, "sites": [["Pb", "4e", 0, 0.3704, 0.25], ["Cu", "4a", 0, 0, 0], ["Cu", "4c", 0.25, 0.25, 0], ["O", "8f", 0.1665, 0.1814, 0.2042]], "relaxed_in": "r²SCAN0", "starting_structure": "a measured one from the Crystallography Open Database", "before_relaxation": {"space_group": "C2/c", "cell": {"a": 8.222, "b": 8.289, "c": 6.015, "beta": 132.62}, "sites": [["Pb", "4e", 0, 0.3725, 0.25], ["Cu", "4a", 0, 0, 0], ["Cu", "4c", 0.25, 0.25, 0], ["O", "8f", 0.1708, 0.1833, 0.2101]]}}, "measured": ["Measured at an unlisted temperature: a = 8.222 Å, b = 8.289 Å, c = 6.015 Å and β = 132.62° (Szillat and Teske, Zeitschrift für anorganische und allgemeine Chemie 620, 1307, 1994; COD 1535315). The relaxed volume is 0.1% larger. In the measured cell, the relaxed fractional coordinates put every atom within 0.04 Å of its measured place."], "notes_on_the_results": {"notes": ["Relaxed PbCu₂O₂: space group C2/c, 10 atoms in the primitive cell, 15.09 Å³ per atom, 8.06 g/cm³", "Neighbours: Pb has 4 O (2 at 2.23 and 2 at 2.49 Å, the nearest two 89° apart) [PbO₄, all to one side, with angles of 79, 87, 89 and 160°]. Cu1 has 2 O at 1.85 Å (180° apart) and 6 Cu (2 at 2.93, 2 at 2.97 and 2 at 3.04 Å). Cu2 has 2 O at 1.84 Å (180° apart) and 2 Cu at 2.93 Å. O has 2 Cu at 1.84 and 1.85 Å (105° apart) and 2 Pb at 2.23 and 2.49 Å. The shortest Pb–Cu distance is 3.40 Å and Pb–Pb 3.64 Å.", "Formation energy: −0.832 eV per atom, from fcc Pb (space group Fm-3m), fcc Cu (space group Fm-3m) and O₂ molecules.", "Magnetism: no moments. No lower state with moments came from a search in r²SCAN, or from a start with high spins in r²SCAN0.", "r²SCAN had relaxed the crystal to 15.03 Å³ per atom.", "Band gap (r²SCAN0): 2.69 eV, indirect, from the zone-boundary point k = (0.5, 0.5, 0) to the zone-boundary point k = (0, 1, 0). The least direct gap is 2.80 eV, at the zone-boundary point k = (0, 1, 0). Spin–orbit coupling, which is left out, may narrow this gap. In our tests on 186 insulators with lead, pooled over methods from PBE and r²SCAN to hybrids and G₀W₀, it took 0.3 eV off the gap in the median, and up to 1.4. On this structure r²SCAN's gap is 1.04 eV, from the zone-boundary point k = (0.5, 0.5, −0.5) to the zone-boundary point k = (0, 1, 0), and its least direct gap is 1.13 eV. Here k is in the reciprocal axes of the conventional cell. r²SCAN0 is meant for wide gaps. In our tests, those that it put under 5 eV were 0.8 eV too wide on average."]}, "run_times": {"this_calculation": ["r²SCAN single point, 4 runs (10 atoms): from 7 s (245 k-points) to 16 s (288 k-points) on 4 vCPUs, summing to 38 s.", "r²SCAN relaxation (10 atoms, 60 k-points, 7 steps): 9 s on 4 vCPUs (Intel Xeon 6975P-C).", "r²SCAN0 single point, 2 runs (10 atoms, 60 k-points): 29 s and 35 s (spin-polarised) on 16 vCPUs.", "r²SCAN0 single point, 2 runs (10 atoms, 60 k-points): 62 s and 1.8 min (spin-polarised) on 16 vCPUs (AMD EPYC).", "PBEsol+U single point (10 atoms, 16 k-points, spin-polarised): 6 s on 4 vCPUs (Intel Xeon 6975P-C).", "r²SCAN0 relaxation (10 atoms, 60 k-points, 7 steps): 79 s on 16 vCPUs (AMD EPYC).", "r²SCAN single point with band energies, 2 runs (10 atoms, 60 k-points): 10 s (bands at 59 k-points) and 17 s (bands at 134 k-points) on 4 vCPUs (Intel Xeon).", "r²SCAN0 single point with band energies (10 atoms, 5×5×5 k-mesh, bands at 5 k-points): 41 s on 16 vCPUs (Intel Xeon).", "Together these used 99 vCPU-minutes."]}}